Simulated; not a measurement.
{"material": "amorphous Ge₃₈As₂₃Te₃₉", "nominal_atomic_percent": {"As": 23.0, "Ge": 38.0, "Te": 39.0}, "how_its_cells_were_made": "A learned potential (a NEP) cooled 6 melts of about 100 atoms (starting temperature 1200 K) at 0.7 K/ps, under 0.3 GPa, and another, PET-MAD, annealed them. VASP, in r²SCAN+rVV10 without spin, then relaxed each glass's atoms and volume at 0 K. The melts were cooled under a load, which was chosen to bring six trial glasses near their measured densities. So fast a quench leaves more disorder than a real glass has, and the composition may really crystallise or unmix.", "cell": "Number 2 of 6. One cell's values scatter about the glass's.", "atoms_in_the_cell": {"As": 24, "Ge": 39, "Te": 40}, "structure": {"method": "A learned potential's quench, last relaxed in r²SCAN+rVV10 by our DFT code.", "cubic_cell_side_angstrom": 14.468, "positions_angstrom": {"As": [[0.17, 2.33, 7.05], [8.26, 6.2, 10.45], [10.46, 10.69, 5.94], [4.78, 5.67, 9.25], [1.49, 8.37, 4.08], [7.38, 11.3, 14.01], [3.49, 5.47, 13.82], [8.42, 3.57, 2.87], [13.98, 5.18, 10.12], [12.62, 12.65, 8.93], [10.9, 4.36, 1.2], [6.76, 12.81, 4.49], [4.51, 7.02, 0.99], [10.86, 2.37, 6.95], [7.94, 6.05, 3.28], [10.96, 3.58, 4.84], [10.36, 13.51, 8.55], [1.52, 2.76, 5.03], [8.17, 5.21, 6.53], [12.84, 2.27, 3.86], [8.75, 3.25, 7.94], [13.68, 6.21, 4.35], [8.97, 11.68, 7.62], [0.09, 4.06, 3.56]], "Ge": [[12.68, 11.11, 7.04], [10.9, 4.66, 13.17], [8.72, 13.04, 3.12], [6.95, 6.46, 8.31], [2.64, 12.89, 3.07], [2.74, 6.73, 2.72], [4.38, 8.85, 13.8], [2.1, 2.13, 8.53], [11.85, 7.58, 10.51], [10.68, 8.67, 7.39], [0.17, 9.24, 2.23], [10.02, 4.86, 9.36], [12.0, 9.09, 14.01], [9.91, 0.18, 6.38], [6.11, 0.09, 12.14], [13.4, 1.1, 12.75], [11.64, 11.2, 10.68], [14.07, 12.57, 0.35], [11.88, 4.04, 10.82], [1.84, 12.18, 7.55], [4.86, 3.56, 0.0], [12.21, 5.29, 6.09], [7.29, 3.96, 0.59], [12.52, 2.54, 1.39], [10.29, 6.25, 7.3], [1.9, 4.74, 1.3], [5.72, 0.49, 3.46], [4.54, 7.86, 10.41], [11.58, 11.47, 0.63], [5.19, 10.8, 0.67], [2.05, 0.96, 0.19], [12.05, 6.16, 2.46], [3.02, 4.46, 5.93], [6.78, 13.68, 14.32], [4.35, 9.7, 8.63], [2.97, 10.43, 3.9], [5.83, 14.08, 8.32], [7.68, 13.57, 6.59], [14.04, 4.64, 7.68]], "Te": [[4.01, 11.22, 6.33], [13.43, 9.54, 11.75], [7.65, 0.45, 10.15], [4.64, 12.38, 11.86], [5.4, 9.71, 3.02], [10.33, 12.35, 12.5], [4.42, 2.82, 7.44], [11.65, 0.4, 0.14], [2.27, 14.13, 9.29], [4.58, 5.84, 4.41], [7.79, 6.53, 0.7], [0.14, 3.17, 14.14], [1.52, 3.55, 10.7], [4.22, 1.92, 12.47], [12.04, 1.48, 10.52], [4.29, 13.3, 0.9], [12.56, 10.33, 3.17], [1.5, 10.59, 0.46], [13.72, 7.27, 0.63], [1.71, 10.51, 9.49], [0.07, 12.29, 5.62], [3.52, 14.38, 5.09], [10.3, 7.29, 12.85], [2.51, 8.4, 12.01], [6.78, 8.76, 7.2], [13.29, 8.64, 7.67], [8.73, 3.11, 12.98], [6.39, 8.44, 12.17], [3.49, 2.66, 2.1], [9.85, 9.39, 9.82], [0.62, 13.56, 12.54], [0.46, 14.3, 2.29], [1.59, 6.24, 7.16], [6.1, 11.53, 9.63], [8.89, 10.78, 1.64], [10.12, 7.56, 3.55], [6.36, 4.45, 11.01], [6.83, 2.59, 4.8], [11.02, 13.7, 4.2], [8.31, 0.53, 1.42]]}}, "density": {"method": "The volume that VASP's r²SCAN+rVV10 gave after the learned potential's quench.", "known_error": "It was about 4% under the measured density in 32 chalcogenide glasses and films.", "g_per_cm3": 5.34}, "thermal_conductivity": {"method": "Calculated by the harmonic theory of Allen and Feldman, in r²SCAN+rVV10 without spin, by our plane-wave PAW DFT code. That relaxed the cell's atoms again at its volume, to 0.003 eV/Å, and found its force constants by perturbation theory, at 300 eV and Γ. They were interpolated to 4×4×4 wavevectors. The long-ranged forces of the Born charges are left out in this cell, where the filled and empty levels at that k-point, which may be a defect's, lie within 0.5 eV, and the levels there are smeared by 0.05 eV. A mode's diffusivity sums its couplings to the others by the heat flux, and we gave that sum's delta function a Gaussian's standard deviation of 0.37 meV, which is four spacings of the lower half of the modes. The modes have Bose–Einstein statistics, and the structure is frozen at every temperature. Anharmonicity, the long free paths of sound waves, any electrons' heat and a film's interfaces are left out.", "known_error": "It usually reads low, and it failed its check on changes. For about 35 chalcogenide glasses and films at room temperature, it gave a median of about 0.75 of the measured value, and 0.6 to 1.15 for eight in ten. Most bulk selenides read about 0.7, as did Ge₂Sb₂Te₅, the best-measured film, while one laboratory's films and two Te-rich glasses mostly read high. It followed the changes among bulk Ge–Ga–Se glasses, but among like tellurides it did worse than assuming none. Other temperatures are unchecked, and many such glasses soften or crystallise below 600 K.", "at_300_k_w_per_m_k": 0.16, "along_x_y_and_z_at_300_k_w_per_m_k": [0.148, 0.155, 0.176], "by_temperature_w_per_m_k": {"100 K": 0.145, "150 K": 0.154, "200 K": 0.157, "250 K": 0.159, "300 K": 0.16, "400 K": 0.161, "500 K": 0.161, "600 K": 0.161}}, "run_times": ["r²SCAN+rVV10 relaxation, perturbation theory and Allen–Feldman sums in our DFT code (103 atoms): 1,146 s on 16 vCPUs (AMD EPYC)."]}